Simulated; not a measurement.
{"formula": "ZnVO3", "space_group": "Cmcm", "property": "surface energy and band edges", "of": {"face": "(0 1 0)", "termination": "O, with ZnV at 1.62 Å beneath it as cut"}, "method": {"name": "r²SCAN+U (U = 1 eV on V) on a slab, with HSE06 for the band edges that are marked so", "program": "dft", "known_error": "Magnets with a gap are untested, and on ten faces of other crystals ionisation energies were on average 0.8 eV too low in r²SCAN and 0.4 eV off in HSE06, and up to 1.7 and 1.1 too low. No slab in those tests had a U."}, "notes": ["The slab was started in the crystal's magnetic order, and no other was tried at the face.", "The band edges are the crystal's own, and leave out the face's states in the gap.", "The moments are sizes, for each element's outermost atoms, however deep those lie. Each is within a sphere whose radius is about 0.4 of its atom's shortest bond, so a change in that bond at the face changes the value by that alone.", "The cut breaks 7.3 Zn–O (1.90 Å) bonds per nm², for the two new faces together.", "In the slab's middle, the orbitals that have a U started from the crystal's own filling. Near its faces they went on from a thinner slab's, which had started from that too. The free atoms were slightly shaken. The outer ions' other fillings weren't searched, and one may lie lower.", "The slab is bare and stoichiometric. A learned potential (PET-OMat) chose its cut and starting positions, from which r²SCAN+U relaxed it, with its middle held. A reconstruction may have been missed.", "The remaining notes are on the crystal's structure and ground state.", "r²SCAN+U can choose the wrong magnetic order, or give one to a crystal that really has none.", "A U can give moments to a compound with one d electron that really has none, as it does the metal SrVO₃, and VO₂, whose ions really pair."], "caution": "Some of these results are doubtful; see the notes after them.", "values": {"surface_energy_J_per_m2": 0.81, "ionisation_energy_eV": 6.78, "electron_affinity_eV": 4.5, "ionisation_energy_hse06_eV": 7.83, "electron_affinity_hse06_eV": 3.94, "gap_at_face_eV": 1.8, "filled_surface_states_above_valence_top_eV": 0.48, "tensile_surface_stress_averaged_over_directions_N_per_m": -1.5, "outer_atoms_move_out_from_slab_middle_A": {"O": -0.02}, "moment_within_spheres_of_topmost_atoms_μB": {"V": 0.69}, "their_moment_within_spheres_in_the_crystal_μB": {"V": 0.73}}, "structure": {"cell": {"a": 5.266, "b": 10.141, "c": 5.217}, "sites": [["Zn", "4c", 0, 0.0775, 0.25], ["V", "4c", 0, 0.4281, 0.25], ["O", "4c", 0, 0.2653, 0.25], ["O", "8e", 0.2639, 0, 0]], "relaxed_in": "r²SCAN+U (U = 1 eV on V)", "starting_structure": "a guess, made by putting other elements into another crystal's structure, and relaxing or resizing it with learned potentials", "slab": {"atoms": 40, "thickness_A": 20.3, "surface_cell": {"a": 5.22, "b": 5.27, "gamma": 90.0}}}, "ground_state": {"method": "r²SCAN+U", "program": "dft", "energy_above_hull_meV_per_atom": 5, "magnetic_order": "ferromagnetic", "kind_of_order_is_decided_in_this_method": false}, "notes_on_the_results": {"notes": ["In HSE06 the crystal and the slab may have their open shells in different states, so its band edges are less sure.", "The remaining notes are on the crystal's structure and ground state.", "The magnetic order is undecided, since the lowest states are too close to rank with confidence.", "The gap depends on the order: in r²SCAN+U and on the same k-points, another state, with opposed spins and no net moment, has a gap that is 0.19 eV wider."]}, "run_times": {"this_property": ["The learned potential PET-OMat, first guess at the structure, which DFT may not use (10 atoms): 8 s on 4 vCPUs (Intel Xeon).", "The learned potential PET-OMat, screening and relaxations of candidate slabs, 3 runs (at most 96 atoms): from 87 s (1 face) to 5.7 min (13 faces) on 16 vCPUs, summing to 9.4 min.", "r²SCAN+U relaxation in a fixed cell, 9 runs (spin-polarised): from 17 s (10 atoms, 96 k-points, 5 steps) to 3.8 min (90 atoms, 6 k-points, cell with vacuum, 6 steps) on 16 vCPUs (AMD EPYC), summing to 12 min.", "r²SCAN+U single point, 3 runs (10 atoms, spin-polarised): from 14 s (96 k-points) to 26 s (78 k-points) on 4 vCPUs (AMD EPYC), summing to 57 s.", "r²SCAN+U single point, 9 runs (spin-polarised, cell with vacuum): from 21 s (30 atoms, 9 k-points) to 1.7 min (50 atoms, 16 k-points) on 16 vCPUs (AMD EPYC), summing to 7.1 min.", "r²SCAN+U single point with band energies, 3 runs (spin-polarised, cell with vacuum): from 2.4 min (40 atoms, 16 k-points, bands at 38 k-points) to 6.5 min (90 atoms, 6 k-points, bands at 17 k-points) on 16 vCPUs (AMD EPYC), summing to 12 min.", "r²SCAN+U single point with band energies (10 atoms, 48 k-points, bands at 1 k-point, spin-polarised): 9 s on 4 vCPUs (AMD EPYC).", "HSE06 single point with band energies (10 atoms, 48 k-points, bands at 4 k-points, spin-polarised): 26 s on 16 vCPUs (AMD EPYC).", "HSE06 single point, 2 runs (30 atoms, 9 k-points, spin-polarised, cell with vacuum): 9.1 to 11 min each on 16 vCPUs (AMD EPYC).", "HSE06 single point, unfinished (60 atoms, 4 k-points, spin-polarised, cell with vacuum): 5.0 h on 16 vCPUs (AMD EPYC).", "Together these used 96 vCPU-hours.", "These runs were for 3 cuts of its faces together."]}}